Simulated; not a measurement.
{"formula": "Ca7Si3N2", "space_group": "P2/m", "property": "orbital make-up of the electronic states", "method": {"name": "r²SCAN, with Löwdin's projections of the states", "program": "our DFT code", "known_error": "In our tests on 61 crystals, our DFT code and VASP agreed within 0.05 eV on a centre and 1 point on a share nine times in ten, but another choice of orbitals often changes a share by 10 to 60% of itself, and typically moves a centre by 0.1 eV, or by 0.3 for an early metal's d and 0.7 for a metal's p."}, "notes": ["Our DFT code projects the states on free atoms' orbitals, made orthogonal by Löwdin's method, and our own script averages over energy, so counts and shares are approximate.", "A shell's centre is the mean energy of the middle 80% of its filled states, over all its element's atoms, and its marks are the means around their 10% and 90% points. Its count includes its share of the bonds, so a formally empty shell has one too.", "What a shell has below the lowest energy that is counted, as in the 2s bands of N, O and F, is left out, so its count can be short.", "Energies are from the Fermi level, and states are counted down to −12 eV. A shell may have gaps between its marks, so its centre is a mean and needn't be a level. Weight in a distant band can pull a mark far out, and the centre too.", "Densities of states are of both spins, and are converged to about 5%, except beside narrow peaks and in dips. Those at the Fermi level are averaged over about 0.1 eV, so beside a steep edge they take in its tail.", "The rest of the states lies in shells that aren't named, such as most elements' outer s, or in no orbital, as between the atoms. Most metals' empty p shells aren't projected on, so their neighbours' counts and shares take in part of that weight.", "The empty d shell of Ca is projected on for the shares, and not for the counts.", "The d shell of Ca is wide enough to take in part of the neighbours' states, so its weight at the Fermi level can be too high."], "structure": {"cell": {"a": 4.751, "b": 4.775, "c": 11.877, "beta": 100.37}, "sites": [["Ca", "1a", 0, 0, 0], ["Ca", "2m", 0.1902, 0, 0.402], ["Ca", "2m", 0.4116, 0, 0.8049], ["Ca", "2n", 0.0881, 0.5, 0.1907], ["Si", "1e", 0.5, 0.5, 0], ["Si", "2n", 0.3393, 0.5, 0.5695], ["N", "2m", 0.0932, 0, 0.2092]], "relaxed_in": "r²SCAN", "starting_structure": "a calculated one from the Alexandria database"}, "values": {"filled_shells": {"Si 3p": {"electrons_per_atom": 3.8, "centre_eV": -1.52, "lower_mark_eV": -3.7, "upper_mark_eV": -0.4}, "N 2p": {"electrons_per_atom": 4.9, "centre_eV": -1.92, "lower_mark_eV": -2.8, "upper_mark_eV": -1.2}}, "states_at_the_fermi_level_per_eV_per_atom": 0.18, "mean_states_per_eV_per_atom_in_ranges_from_the_fermi_level": {"−1.5 to 0 eV": 0.61, "−0.3 to 0 eV": 0.28, "0 to 0.3 eV": 0.11, "0 to 1.5 eV": 0.15}, "shares_at_the_fermi_level_percent": {"Si 3p": 58, "Ca 3d": 32, "N 2p": 4, "the rest": 6}, "states_at_the_fermi_level_per_eV_per_atom_of_its_element": {"Ca 3d": 0.096, "Si 3p": 0.41, "N 2p": 0.041}}, "ground_state": {"method": "r²SCAN", "program": "our DFT code", "energy_above_hull_meV_per_atom": 80, "magnetic_order": "none"}, "notes_on_the_results": {"notes": ["Within 1.5 eV of the Fermi level the density of states, per eV and atom and averaged over about 0.1 eV, is highest (1.10) at the lower end of that range. Within 1.5 eV of the Fermi level it is lowest (0.078) at +0.40 eV."]}, "run_times": {"this_property": ["Our DFT code, r²SCAN single point with density of states, 2 runs (12 atoms, 192 k-points, 1,176-point k-mesh for the density of states): 28 to 38 s each on 16 vCPUs (AMD EPYC).", "Of these, the runs added for the analysis of the shells (methods run: r²SCAN) used 10 vCPU-minutes.", "Of these, the runs added for the analysis of the Fermi level (methods run: r²SCAN) used 7.5 vCPU-minutes.", "A calculation may also rest on runs that weren't added for it."]}}